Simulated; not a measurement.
{"formula": "PbO2", "space_group": "Pnma", "property": "Bader charges", "method": {"name": "r²SCAN, with Bader's analysis of the density", "program": "our DFT code", "known_error": "In our tests on over 100 crystals, our DFT code's and VASP's mean charges of an element differed by 0.01 e in the median, and by about 0.3 e at most, in perchlorates, where our DFT code's match a calculation with all the electrons."}, "notes": ["Sites are numbered by element in the order of the structure's list, and are given only where an element's atoms differ by 0.05 e or more.", "A Bader charge is not an oxidation state: in a salt it's usually smaller, and in an alloy it also counts how the atoms share the space.", "Our own script averages the atoms' charges, and gives any maximum of the density on a bond between two like atoms of a non-metal or metalloid to those atoms.", "Electrons between the atoms, as in an electride, count as an atom's unless the density has a maximum there.", "The values leave out spin–orbit coupling."], "caution": "The crystal's structure or ground state is in some doubt; see the notes after the results.", "structure": {"cell": {"a": 8.086, "b": 3.512, "c": 5.634}, "sites": [["Pb", "4c", 0.1643, 0.25, 0.1499], ["O", "4c", 0.3642, 0.25, 0.8816], ["O", "4c", 0.3899, 0.25, 0.3956]], "relaxed_in": "r²SCAN", "starting_structure": "a calculated one from the Materials Project"}, "values": {"mean_charges_e": {"Pb": 2.15, "O": -1.08}, "charges_of_unlike_sites_e": {"O1": -1.04, "O2": -1.11}, "mean_basin_volumes_Å3": {"Pb": 14.0, "O": 13.0}}, "ground_state": {"method": "r²SCAN", "program": "our DFT code", "energy_above_hull_meV_per_atom": 65, "magnetic_order": "none"}, "notes_on_the_results": {"notes": ["The remaining notes are on the crystal's structure and ground state.", "The crystal lies 65 meV per atom above another structure of this formula, a measured one (COD 9014175) in space group P4_2/mnm.", "The ground state's bands, in r²SCAN, touch or overlap only slightly, and that functional can close a real gap."]}, "run_times": {"this_property": ["Our DFT code, r²SCAN single point with Bader charges (12 atoms, 560 k-points): 15 s on 4 vCPUs (AMD EPYC)."]}}